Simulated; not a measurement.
{"formula": "KCu3O2(AsO4)2", "space_group": "C2/m", "property": "lattice thermal conductivity", "of": {"temperature_K": 300}, "method": {"name": "harmonic phonons by finite displacements in r²SCAN", "program": "Our DFT code for the forces and phonopy 4.13 for the interpolation, with our own scripts for the force constants and sums", "known_error": "In our tests of r²SCAN, 11 of 136 crystals with a measured structure had an imaginary mode, and in 7 crystals whose lowest mode was at 20i to 73i cm⁻¹, VASP's lay within 9 cm⁻¹ of it."}, "notes": ["Wavevectors q are in the reciprocal axes of the conventional cell.", "The remaining notes are on the crystal's structure and ground state.", "r²SCAN can choose the wrong magnetic order, or give one to a crystal that really has none."], "caution": "Some of these results are doubtful; see the notes after them.", "structure": {"cell": {"a": 9.906, "b": 5.949, "c": 7.931, "beta": 115.65}, "sites": [["K", "2a", 0, 0, 0], ["Cu", "2c", 0, 0, 0.5], ["Cu", "4f", 0.25, 0.25, 0.5], ["As", "4i", 0.4429, 0, 0.238], ["O", "4i", 0.2073, 0, 0.5988], ["O", "4i", 0.2939, 0, 0.282], ["O", "4i", 0.3894, 0, 0.0045], ["O", "8j", 0.0467, 0.2596, 0.3349]], "relaxed_in": "r²SCAN", "starting_structure": "a calculated one from the Materials Project"}, "values": {"conductivity_W_per_m_K": null}, "ground_state": {"method": "r²SCAN", "program": "our DFT code", "energy_above_hull_meV_per_atom": 104, "magnetic_order": "ferromagnetic", "kind_of_order_is_decided_in_this_method": false}, "notes_on_the_results": {"notes": ["No conductivity was calculated, since the Boltzmann equation needs every phonon to be real.", "With so small a gap the electrons are smeared by 0.15 eV, as a metal's are, which can put some of them across it.", "There are imaginary modes at 2 of the 6 wavevectors that were calculated. The lowest calculated mode is 43i cm⁻¹ at q = (1, 0, 1/2). It has 52% of its kinetic energy on O, 25% on Cu and 23% on As, and moves the atoms mostly along b. O moves furthest. So the crystal would distort at 0 K, unless zero-point motion prevents it. Heat can make such a structure stable, which harmonic phonons can't show.", "The remaining notes are on the crystal's structure and ground state.", "Started from a learned potential's guess instead, DFT relaxes the crystal into another form, with space group C2/m and 13.32 Å³ per atom, which is 8 meV per atom lower.", "Another structure of this formula, one from the Materials Project in space group C2/m too but with its atoms arranged differently, lies 8 meV per atom below the crystal.", "Without a U, the gap in r²SCAN of a compound with moments on an open d shell can be several times too narrow."]}, "run_times": {"this_property": ["Our DFT code, r²SCAN single point, 207 runs (spin-polarised): from 34 s (16 atoms, 240 k-points) to 8.8 min (32 atoms, 288 k-points) on 16 vCPUs, summing to 12 h.", "phonopy, phonon spectrum and thermal properties from given force constants (16 atoms): 2 s on 4 vCPUs (AMD EPYC).", "phonopy, phonon density of states from given force constants (16 atoms): 2 s on 4 vCPUs (AMD EPYC).", "Together these used 195 vCPU-hours."]}}